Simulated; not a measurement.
{"formula": "YbAuIn", "space_group": "P-62m", "property": "surface energy and work function", "of": {"face": "(0 0 0 1)", "terminations": ["Yb3Au, with Au2In3 at 2.00 Å beneath it as cut", "Au2In3, with Yb3Au at 2.00 Å beneath it as cut"]}, "method": {"name": "r²SCAN on a slab", "program": "dft", "known_error": "In our r²SCAN tests, work functions were 0.2 eV too low on average and up to 0.7 (37 faces of 16 crystals), and five elements' mean surface energies within 21% of measurement; compounds' are untested."}, "notes": ["The surface stress is rough: in our test on one face of a metal, it went from 0.8 to 1.9 N/m with the mesh and the thickness.", "The cut breaks 17.4 Yb–In (3.26 to 3.40 Å), 11.6 Yb–Au (3.08 Å) and 5.8 Au–In (2.84 Å) bonds per nm², for the two new faces together.", "The slab's two sides differ, so its energy and stress are their means, and any pair of numbers is in the order of the terminations.", "The slab is bare and stoichiometric. A learned potential (PET-OMat) chose its cut and starting positions, from which r²SCAN relaxed it, with its middle held. A reconstruction may have been missed, and no other thickness was tried.", "The values leave out spin–orbit coupling.", "The remaining notes are on the crystal's structure and ground state.", "r²SCAN binds trivalent Yb too weakly, by about 0.6 eV for each Yb atom beyond its usual error, and divalent YbCl₂ by 0.4, in our tests against measurement. It also puts Yb's filled 4f levels too high, which narrows the gap of a compound of divalent Yb or closes it."], "caution": "The crystal's structure or ground state is in some doubt; see the notes after the results.", "structure": {"cell": {"a": 7.733, "c": 3.998}, "sites": [["Yb", "3f", 0.4061, 0, 0], ["Au", "1a", 0, 0, 0], ["Au", "2d", "1/3", "2/3", 0.5], ["In", "3g", 0.7397, 0, 0.5]], "relaxed_in": "r²SCAN", "starting_structure": "a measured one from the Crystallography Open Database", "slab": {"atoms": 27, "thickness_A": 12.0, "surface_cell": {"a": 7.73, "b": 7.73, "gamma": 120.0}}}, "values": {"mean_surface_energy_J_per_m2": 1.06, "work_function_eV": [3.06, 4.17], "mean_tensile_surface_stress_averaged_over_directions_N_per_m": 0.7, "outer_atoms_move_out_from_slab_middle_A": [{"Yb": -0.09, "Au": 0.0}, {"Au": -0.18, "In": 0.09}]}, "ground_state": {"method": "r²SCAN", "program": "dft", "energy_above_hull_meV_per_atom": 0, "magnetic_order": "none"}, "notes_on_the_results": {"notes": ["The remaining notes are on the crystal's structure and ground state.", "Learned potentials relaxed some other structures of this formula and put them higher, and DFT didn't calculate them, so one may still be lower.", "Spin–orbit coupling takes the ground state's density of states at the Fermi level from 0.95 to 1.69 per eV per atom. So large a change may come from a sharp peak, and is then unreliable."]}, "run_times": {"this_property": ["The learned potential PET-OMat, first guess at the structure, which DFT may not use (9 atoms): 6 s on 4 vCPUs (Intel Xeon).", "The learned potential PET-OMat, screening and relaxations of candidate slabs, 3 runs (at most 112 atoms): from 31 s (1 face) to 3.2 min (11 faces) on 16 vCPUs (Intel Xeon), summing to 4.5 min.", "r²SCAN relaxation in a fixed cell, 4 runs (cell with vacuum, 5 steps): from 42 s (27 atoms, 25 k-points) to 2.5 min (36 atoms, 30 k-points) on 16 vCPUs, summing to 5.8 min.", "r²SCAN single point, 5 runs: from 16 s (27 atoms, 49 k-points, cell with vacuum) to 3.2 min (36 atoms, 56 k-points, cell with vacuum) on 16 vCPUs, summing to 8.8 min.", "r²SCAN single point, 3 runs (9 atoms): from 56 s (833 k-points) to 4.2 min (1,176 k-points) on 4 vCPUs (Intel Xeon), summing to 8.7 min.", "Together these used 5.7 vCPU-hours.", "These runs were for 4 cuts of its faces together."]}}